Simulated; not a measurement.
{"formula": "Bi4Ge3O12", "space_group": "I-43d", "property": "point defect", "of": {"defect": "Pb on Bi's site"}, "method": {"name": "r²SCAN supercell at one k-point, searched from several starting structures in PBEsol, relaxed in VASP, given its energies by single points in our DFT code, corrected for its size, and set against HSE06's band edges", "program": "VASP 6.6.1 for the supercells' structures, with our DFT code for their energies, our DFT code for the band edges and the permittivity, and pydefect 0.10.1 for the correction", "known_error": "Twenty-four acceptors' levels were 0.26 eV from measured ones on average, and mostly too deep, and localised holes were up to 0.8 eV too deep; formation energies were 0.5 eV off for Schottky and Frenkel pairs, nearly all in halides, and a like calculation of neutral oxygen vacancies was 0.8 eV off. All those tests but the oxygen vacancies' had VASP's energies for the supercells, and not our DFT code's. The cells weren't relaxed again in our DFT code, which would usually change the energies only slightly."}, "notes": ["Spin–orbit coupling is left out, and could move a level in the 6p shell of Pb by half an eV or more, though hardly one in its 6s shell.", "The remaining notes are on the crystal's structure and ground state.", "With spin–orbit coupling a gap in r²SCAN is usually too narrow, so it needn't be nearer the real one than the gap without."], "caution": "Some of these results are doubtful; see the notes after them.", "structure": {"cell": {"a": 10.543}, "sites": [["Bi", "16c", 0.0865, 0.0865, 0.0865], ["Ge", "12a", 0.375, 0, 0.25], ["O", "48e", 0.0383, 0.1238, 0.6804]], "relaxed_in": "r²SCAN", "starting_structure": "a measured one from the Crystallography Open Database"}, "values": {"host_band_gap_eV": 4.96, "stable_charges": [1, 0, -1], "transition_levels": [{"charges": "+1/0", "above_valence_band_eV": null, "below_conduction_band_eV": null}, {"charges": "0/-1", "above_valence_band_eV": 1.37, "below_conduction_band_eV": 3.58, "kind": "hole localised at the defect"}], "formation_energy_with_fermi_level_at_valence_band_top_eV": {"+1": 0.25, "0": 1.09, "-1": 2.46}, "formation_energy_with_fermi_level_in_mid_gap_eV": -0.02, "growth_for_these_energies": {"favours_the_defect": "most", "chemical_potentials_from_elements_at_0_K_eV": {"Pb": -1.43, "Bi": -1.68}, "in_equilibrium_with": ["O₂ gas at 1000 K and 1 bar", "solid PbGeO₃ from the Materials Project", "solid Pb₅Ge₃O₁₁ from the Materials Project"]}, "unpaired_electrons": {"+1": 0, "0": 1, "-1": 0}}, "ground_state": {"method": "r²SCAN", "program": "our DFT code", "energy_above_hull_meV_per_atom": 0, "magnetic_order": "none"}, "notes_on_the_results": {"notes": ["Charges from +1 to −1 were calculated, in a supercell of 76 atoms whose images lie 10.5 Å apart. There, at one k-point, VASP relaxed seven defect structures with PBEsol, and then, with r²SCAN, the best at each charge that the defect held. A relaxation stops, often at its first step in the second functional, once it is predicted to gain under 4 meV more in the first or 8 meV in the second, and that gain is counted. One that runs out of steps may have up to 50 meV left. The size correction (after Kumagai and Oba) uses a static permittivity of 15.5.", "Aligned by the mean electrostatic potential, HSE06's valence-band top lies 0.51 eV below r²SCAN's, and its conduction-band bottom 0.27 eV above r²SCAN's, whose gap is 4.17 eV with the supercell's settings. These values leave out spin–orbit coupling, which narrows the ground state's gap by 0.47 eV. Unless it is said below, a deep level stays put while those edges move, so its depth changes by that edge's shift.", "The formation energies and levels are from single points in our DFT code with r²SCAN, at the same k-point, on the structures that VASP relaxed: the perfect cell's and the defect's at charges of +1, 0 and −1, and also as the trapped hole distorts it. The elements' energies are our DFT code's too, as the chemical potentials are. The structures, the spins, the orbitals that decide which states count and the relaxation that follows a capture are VASP's. So are r²SCAN's own gap and band edges above, and the energy by which the perfect crystal traps a carrier, which therefore compares only roughly with the energies here.", "The level (+1/0) isn't settled, since if the localised hole comes out too deep, it comes out too near the valence band. The crossing (+1/−1) doesn't depend on that, and lies 1.11 eV above the valence-band top. At the level (0/−1) the hole is localised on a single Pb (one with 5 O neighbours). Its energy is taken from the orbital that it empties, in the distorted cell with that orbital filled, since r²SCAN would spread it out, and moves with the valence-band top from r²SCAN to HSE06. In our tests holes that spread this far over their neighbours came out 0.2 to 0.3 eV too deep in a cell of the usual size.", "At a charge of −1, it has 6 O at 2.34 to 2.65 Å, where Bi had 6 O at 2.18 to 2.61 Å. At a charge of +1, it has 6 O at 2.16 to 2.38 Å, where Bi had 6 O at 2.18 to 2.61 Å. At a charge of 0 the defect has the localised hole. 36% of its orbital is on one Pb, with 50% in all on six O nearby. The Pb's 5 bonds to O, of 2.34 to 2.65 Å, shorten by 0.11 Å.", "The following capture's numbers are only for information, and aren't settled, since the carrier is loosely trapped, and in GaN such a one's emission came out 0.8 eV too low. At a charge of 0 the defect can capture an electron from the conduction-band bottom, which frees 3.58 eV. The atoms then move, by 3.2 amu^½ Å in mass-weighted distance, and give 0.88 eV to phonons, so the emission peaks at 2.71 eV. Of that relaxation, 0.31 eV is the correction for the cell's size, mostly for the ions' polarisation beyond it. The motion and its forces are only those within the cell. By the forces that set off that motion, the phonons' mean energy is 59 meV, and so the Huang–Rhys factor is 15. That makes the band 0.54 eV wide at half its height in the cold, and 0.59 eV at 300 K. The two states' parabolas cross 2.1 eV up, which is the classical barrier to capture without light. Any error in HSE06's gap passes into these energies.", "By this method a hole also traps itself in the perfect crystal, by 0.36 eV, so no more than the rest of its depth binds it to the defect.", "These numbers aren't settled, and are only for information. Counted from the valence-band top, the runs put the level (+1/0) at 0.84 eV.", "O₂ is taken as no richer than at 1000 K and 1 bar, and all else is at 0 K. With the Fermi level less than 2.50 eV below the conduction-band bottom its energy is below zero, so it would form until it had pushed the Fermi level back.", "The charge 0 is stable by only 0.27 eV, which is within this method's error, so it may not be stable at all. Only the nearest neighbours are listed, so longer bonds may be left out. In such a compound of Bi, HSE06's gap may be too wide as well as too narrow, and the levels' depths err with it. The edges' error also passes into the formation energies of charged states, and of those with a shallow or localised carrier.", "The remaining notes are on the crystal's structure and ground state.", "The ground state's band edges weren't searched for again with spin–orbit coupling, so its gap with that may be too wide.", "Without spin–orbit coupling, a wide gap in r²SCAN of an oxide of Bi is typically within about 10% of the measured edge of absorption."]}, "run_times": {"this_property": ["Our DFT code, HSE06 single point with band energies (38 atoms, 2×2×2 k-mesh, bands at 2 k-points): 2.6 min on 16 vCPUs (Intel Xeon).", "Our DFT code, r²SCAN single point with band energies, 3 runs (38 atoms, 32 k-points): from 48 s (bands at 4 k-points) to 3.4 min (bands at 12 k-points) on 4 vCPUs (Intel Xeon), summing to 5.6 min.", "Our DFT code, r²SCAN DFPT Γ-point phonons, permittivity and Born charges with their ground state (38 atoms, 3×3×3 k-mesh): 12 min on 16 vCPUs (Intel Xeon).", "pydefect, finite-size charge corrections, 14 runs: 2 to 6 s each on 4 vCPUs (Intel Xeon), summing to 41 s.", "Our DFT code, r²SCAN single point, 5 runs (76 atoms, 1 k-point): from 47 s (charged cell) to 4.7 min (spin-polarised) on 4 vCPUs (Intel Xeon), summing to 11 min.", "Its runs, timed or not, include those on the perfect crystal, and any on an element, but not those behind its hull of competing phases."]}}